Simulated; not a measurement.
{"formula": "Sc2VO4(AsO4)", "space_group": "I-4m2", "property": "quasiparticle band gap", "method": {"name": "G₀W₀ from r²SCAN with the DFT code's correction for the incomplete basis, without phonons or spin–orbit coupling, but for the values that name the coupling", "program": "The DFT code, with the basis correction from", "known_error": "In our tests on 28 compounds of Ti, V or Cr, G₀W₀ from r²SCAN with the basis correction and the self-energy's diagonal alone missed 9 measured band gaps by 0.3 eV on average (by 6% in the median) and by 0.9 at worst, and was too wide in 7 and too narrow in 2. It lay from 0.27 eV below to 2.61 eV above the 19 measured optical gaps, which excitons can lower, and differed from them by 32% in the median. Spin–orbit coupling was included in 24 of those tests."}, "notes": ["For the gap with spin–orbit coupling, each band edge is moved as the coupling moves it in r²SCAN.", "Excitons absorb light below this gap: by some tens of meV in a covalent semiconductor, by up to several tenths of an eV in an oxide, and by 1 to 4 eV where molecular ions or separate groups, such as NO₂⁻ or VO₄³⁻, hold them."], "structure": {"cell": {"a": 6.753, "c": 6.119}, "sites": [["Sc", "2a", 0, 0, 0], ["Sc", "2c", 0, 0.5, 0.25], ["V", "2b", 0, 0, 0.5], ["As", "2d", 0, 0.5, 0.75], ["O", "8i", 0.1915, 0, 0.6806], ["O", "8i", 0.3123, 0, 0.0687]], "relaxed_in": "r²SCAN", "starting_structure": "a calculated one, made by putting other elements into a structure from the Materials Project or the Crystallography Open Database and relaxing it with the learned potential PET-OMat"}, "values": {"band_gap_eV": 5.26, "gap_type": "direct", "valence_top_at": "Γ", "conduction_bottom_at": "Γ", "least_direct_gap_eV": 5.26, "numerical_error_eV": 0.25, "quasiparticle_weight_at_valence_top": 0.75, "quasiparticle_weight_at_conduction_bottom": 0.75, "gap_between_the_same_states_in_r²SCAN_eV": 3.55, "gap_between_the_same_states_with_bare_exchange_eV": 15.8, "band_gap_with_spin_orbit_eV": 5.26, "least_direct_gap_with_spin_orbit_eV": 5.26}, "ground_state": {"method": "r²SCAN", "program": "dft", "energy_above_hull_meV_per_atom": 1, "band_gap_eV": 3.55, "magnetic_order": "none"}, "notes_on_the_results": {"notes": ["On 45 k-points, with the screening and the empty bands cut off at 100 eV, G₀W₀'s gap is an unconverged 5.49 eV between the final edge states. Extrapolating the mesh, from 24 and 45 points, changes that by 0.00 eV. The DFT code's own correction for the incomplete basis, taken from two further runs on that finer mesh, one without it and one with it and with the program's own choice of bands and screening cutoff, changes it by −0.24 eV. The numerical error is about ±0.25 eV, mostly from the basis. The basis's share of that error isn't measured for this crystal, but is taken as 40% of the correction, and at least 0.25 eV.", "The compact d levels of V converge very slowly with the basis in GW, so where they form a band edge, the gap rests on the DFT code's correction for that basis, and may be off by a few tenths of an eV. Its accuracy isn't established for V, where the error may be larger.", "Spin–orbit coupling changes r²SCAN's gap by under 0.02 eV.", "As is usual, this G₀W₀ takes only the self-energy's diagonal, and linearises the quasiparticle equation. The weights Z are from the runs without the basis correction.", "The DFT code gives the quasiparticle levels and their correction for the basis, and our own scripts extrapolate them in k-points and interpolate them onto a denser mesh of k-points."]}, "run_times": {"this_property": ["G₀W₀@r²SCAN quasiparticle energies with their ground state, 2 runs (12 atoms, 366 bands, 100 eV screening cutoff): 32 s (24 k-points) and 58 s (45 k-points) on 4 vCPUs (Intel Xeon).", "r²SCAN single point with band energies (12 atoms, 4×4×4 k-mesh, bands at 10 k-points): 13 s on 4 vCPUs (Intel Xeon).", "G₀W₀@r²SCAN quasiparticle energies without the basis correction, with their ground state (12 atoms, 45 k-points, 366 bands, 100 eV screening cutoff): 4.4 min on 4 vCPUs (Intel Xeon).", "G₀W₀@r²SCAN quasiparticle energies with the basis correction, with their ground state (12 atoms, 45 k-points, 272 bands, 101 eV screening cutoff): 4.1 min on 4 vCPUs (Intel Xeon).", "r²SCAN+SOC single point with band energies (12 atoms, 4×4×4 k-mesh, with a search for the band edges over many further k-points): 10 s on 16 vCPUs (AMD EPYC).", "Together these used 44 vCPU-minutes."]}}